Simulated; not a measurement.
{"formula": "Cs3K3MnBr8", "space_group": "R-3m", "property": "band gap", "method": {"name": "HSE06, without phonons or spin–orbit coupling", "program": "dft"}, "notes": ["The least direct gap is taken within one spin.", "Excitations within a partly filled d shell can absorb light far below this gap.", "Coordinates of k are in the reciprocal axes of the conventional cell.", "The remaining notes are on the crystal's structure and ground state.", "r²SCAN+U+rVV10 can choose the wrong magnetic order, or give one to a crystal that really has none."], "caution": "The crystal's structure or ground state is in some doubt; see the notes after the results.", "structure": {"cell": {"a": 9.282, "c": 24.694}, "sites": [["Cs", "9d", 0.5, 0, 0.5], ["K", "9e", 0.5, 0, 0], ["Mn", "3a", 0, 0, 0], ["Br", "6c", 0, 0, 0.26], ["Br", "18h", 0.1411, 0.8589, 0.0632]], "relaxed_in": "r²SCAN+U+rVV10 (U = 1.7 eV on Mn)", "starting_structure": "a calculated one from the Alexandria database"}, "values": {"band_gap_eV": 4.47, "gap_type": "indirect, but nearly direct", "valence_top_at": "zone-boundary point k = (0, 0.5, 1)", "conduction_bottom_at": "Γ", "least_direct_gap_eV": 4.5, "least_direct_gap_at": "Γ", "sizes_of_the_largest_moments_within_atomic_spheres_μB": {"Mn": 4.61}}, "ground_state": {"method": "r²SCAN+U+rVV10", "program": "dft", "energy_above_hull_meV_per_atom": 61, "band_gap_eV": 3.77, "magnetic_order": "ferromagnetic", "kind_of_order_is_decided_in_this_method": false}, "notes_on_the_results": {"notes": ["Both edges belong to the majority spin.", "The remaining notes are on the crystal's structure and ground state.", "The magnetic order is undecided, since the lowest states are too close to rank with confidence. The spins lie 9.3 Å or more apart and hardly couple, so they would be paramagnetic at all but the lowest temperatures.", "The gap depends on the order: in r²SCAN+U+rVV10 and on the same k-points, another state, with opposed spins and no net moment, has a gap that is 0.13 eV wider."], "on_the_method": {"known_error": "We have no test on such salts of divalent manganese, and in our tests on ten ionic halides without moments, to which it gave 4 to 6 eV, HSE06 was 1.1 to 2.6 eV narrower than the measured band gap."}}, "run_times": {"this_property": ["HSE06 single point with band energies (15 atoms, 2×2×2 k-mesh, bands at 1 k-point, spin-polarised): 10 s on 16 vCPUs (AMD EPYC)."]}}